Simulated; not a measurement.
{"material": "Tl(0001) on LiGaO₂(010) (β-NaFeO₂ structure)", "family": "metal films on oxides and halides", "design": {"metal": "Tl(0001)", "substrate": "LiGaO2(010)"}, "interface": "Tl(0001) on LiGaO₂(010) (β-NaFeO₂ structure)", "metal_structure": "hcp", "model": "A clean film on a clean face, at 0 K. It is strained to a common cell with at least six of its atoms to a layer, and never to a smaller one or a multiple of that, even where the two lattices match, so it usually meets the face at many different sites. The work of adhesion is the work to part them, or twice the metal's surface energy if that is less. The contact angle follows from it by the Young–Dupré equation.", "method": "r²SCAN+rVV10 with PAW at 450 eV, in the DFT code. The learned potential PET-MAD searched for the face's reconstruction and the film's placing, and DFT relaxed the lowest that it found, with the ceramic's lower half held and the film's outer layers rigid. There is no dipole correction. Each material's crystal and surface energy, and an insulator's band edges, were calculated once beforehand, and aren't among this design's timed runs.", "check_against_measurements": {"summary": "The work of adhesion was compared with published wetting, mostly read at second hand (Harding 1970, Ogino 1973, Li 1992, Gladkikh 2015, and others). Nearly all is of liquid drops, whose works were divided by 0.78, the median ratio of the liquids' measured tensions to the calculated surface energies. On 46 pairs, changes were 0.73 J/m² off, against 0.84 for predicting none, but changes of substrate alone were no better than predicting none, and Fe, Co and Ni on silica came out about 1 J/m² too low. So the least change is supported only for a change of metal. A single contact angle, fitted to all pairs, does better, at 0.60. Pairs that reacted in the laboratory were left out, though some are allowed here, such as Ti on MgO. The angle was not scored, and the height and the barrier are unchecked. Three pairs that were found later, on Y₂O₃ and BaTiO₃, were missed by 0.4 to 0.6 J/m², and leave those figures nearly as they are. Only 16 of the listed crystals were compared, so the rest are unchecked, as are films of Sb, Bi and compounds.", "properties": {"work of adhesion": {"bar": "missed, with an error in a change of 0.73 J/m² where at most 0.45 was allowed, and 73% of signs right where 80% were needed", "least_change_taken_as_resolved": "0.8 J/m²"}}, "failed": {"a work of adhesion's change between two substrates": "an error in a change of 0.68 J/m², against a bar of 0.45 and 0.60 for predicting no change"}}, "work_of_adhesion_J_per_m2": 0.6, "work_to_part_J_per_m2": 0.6, "work_to_part_before_sides_relax_J_per_m2": 0.96, "work_to_part_by_PET_MAD_J_per_m2": 0.43, "given_back_as_sides_relax_J_per_m2": {"film": 0.08, "ceramic": 0.28}, "contact_angle_degrees": 74, "metal_surface_energy_J_per_m2": 0.47, "ceramic_surface_energy_mean_of_both_faces_J_per_m2": 1.57, "first_layer_above_highest_ceramic_atom_angstrom": 2.36, "first_layer_to_nearest_ceramic_atom": {"Tl–O": {"least_angstrom": 2.43, "mean_angstrom": 2.84, "film_atoms": 10, "film_atoms_near_the_least": 5, "near_means_within_angstrom": 0.35}, "Tl–Ga": {"least_angstrom": 2.81, "mean_angstrom": 3.25, "film_atoms": 10, "film_atoms_near_the_least": 5, "near_means_within_angstrom": 0.35}, "Tl–Li": {"least_angstrom": 3.03, "mean_angstrom": 3.43, "film_atoms": 10, "film_atoms_near_the_least": 5, "near_means_within_angstrom": 0.35}}, "in_the_top_angstrom_of_a_cell_of_the_bare_face": "2 O, 1 Li and 1 Ga", "area_angstrom2": 107.2, "film_principal_strains": [0.0575, -0.0387], "angle_as_laid_between_film_shortest_in_plane_bond_and_face_shortest_repeat_degrees": 8.8, "k_mesh": [4, 2, 1], "electron_barrier_with_HSE06_edges_eV": 1.55, "ceramic_HSE06_gap_on_its_mesh_eV": 5.12, "barrier_range_over_the_middle_atoms_eV": 0.22, "barrier_definition": "The bulk's HSE06 conduction edge, lined up on the electrostatic potential at the slab's middle atoms, less the slab's r²SCAN+rVV10 Fermi level. The range is the span of those atoms' line-ups. That span is between single sites of a thin, relaxed slab, and isn't the mean's error. In 173 test designs the innermost atoms alone moved the mean by at most about 0.25 eV.", "bulk_HSE06_and_r2SCAN_edges_seconds_on_16_CPUs": 58, "crystals": ["LiGaO₂ is indexed in Pna21, with a = 5.373 Å, b = 6.331 Å, c = 4.986 Å, as DFT relaxed it. It started from the Crystallography Open Database's entry 1526802, which PET-MAD relaxed first."], "structure_relaxed_by_PET_MAD": {"cell_angstrom": [[4.986, 5.373, 0.0], [-9.973, 10.746, 0.0], [0.0, 0.0, 33.179]], "elements": ["O", "O", "O", "O", "Ga", "Ga", "Ga", "Ga", "Li", "Li", "Li", "Li", "O", "O", "O", "O", "O", "O", "O", "O", "Li", "Li", "Li", "Li", "Ga", "Ga", "Ga", "Ga", "O", "O", "O", "O", "O", "O", "O", "O", "Ga", "Ga", "Ga", "Ga", "Li", "Li", "Li", "Li", "O", "O", "O", "O", "O", "O", "O", "O", "Li", "Li", "Li", "Li", "Ga", "Ga", "Ga", "Ga", "O", "O", "O", "O", "O", "O", "O", "O", "Ga", "Ga", "Ga", "Ga", "Li", "Li", "Li", "Li", "O", "O", "O", "O", "O", "O", "O", "O", "Li", "Li", "Li", "Li", "Ga", "Ga", "Ga", "Ga", "O", "O", "O", "O", "O", "O", "O", "O", "Ga", "Ga", "Ga", "Ga", "Li", "Li", "Li", "Li", "O", "O", "O", "O", "O", "O", "O", "O", "Li", "Li", "Li", "Li", "Ga", "Ga", "Ga", "Ga", "O", "O", "O", "O", "Tl", "Tl", "Tl", "Tl", "Tl", "Tl", "Tl", "Tl", "Tl", "Tl", "Tl", "Tl", "Tl", "Tl", "Tl", "Tl", "Tl", "Tl", "Tl", "Tl", "Tl", "Tl", "Tl", "Tl", "Tl", "Tl", "Tl", "Tl", "Tl", "Tl", "Tl", "Tl", "Tl", "Tl", "Tl", "Tl", "Tl", "Tl", "Tl", "Tl"], "positions_angstrom": [[-4.338, 10.361, 5.5], [-9.324, 10.361, 5.5], [0.648, 4.988, 5.5], [-4.338, 4.988, 5.5], [-5.042, 8.826, 5.855], [-5.042, 14.199, 5.855], [-0.056, 3.453, 5.855], [-0.056, 8.826, 5.855], [-2.515, 10.302, 5.558], [-7.501, 10.302, 5.558], [2.472, 4.929, 5.558], [-2.515, 4.929, 5.558], [-1.803, 8.482, 5.654], [-6.789, 8.482, 5.654], [-6.789, 13.856, 5.654], [-1.803, 3.11, 5.654], [-4.309, 7.698, 7.083], [-4.309, 13.071, 7.083], [0.677, 2.325, 7.083], [0.677, 7.698, 7.083], [-4.926, 5.898, 7.061], [-4.926, 11.271, 7.061], [0.06, 0.525, 7.061], [0.06, 5.898, 7.061], [-2.461, 7.609, 7.132], [-2.461, 12.982, 7.132], [-7.447, 12.982, 7.132], [2.525, 7.609, 7.132], [-1.905, 5.863, 7.204], [-1.905, 11.236, 7.204], [-6.891, 11.236, 7.204], [3.082, 5.863, 7.204], [-1.908, 8.547, 8.642], [-6.894, 8.547, 8.642], [-6.894, 13.92, 8.642], [-1.908, 3.174, 8.642], [-2.466, 10.304, 8.702], [-7.452, 10.304, 8.702], [2.52, 4.931, 8.702], [-2.466, 4.931, 8.702], [-4.935, 8.505, 8.771], [-4.935, 13.878, 8.771], [0.051, 3.132, 8.771], [0.051, 8.505, 8.771], [-4.318, 10.375, 8.779], [-9.304, 10.375, 8.779], [0.669, 5.002, 8.779], [-4.318, 5.002, 8.779], [-1.822, 5.753, 10.229], [-1.822, 11.126, 10.229], [-6.808, 11.126, 10.229], [3.165, 5.753, 10.229], [-2.443, 7.621, 10.294], [-2.443, 12.994, 10.294], [-7.429, 12.994, 10.294], [2.543, 7.621, 10.294], [-4.957, 5.82, 10.305], [-4.957, 11.193, 10.305], [0.029, 0.447, 10.305], [0.029, 5.82, 10.305], [-4.407, 7.576, 10.372], [-4.407, 12.949, 10.372], [0.58, 2.203, 10.372], [0.58, 7.576, 10.372], [-4.419, 10.264, 11.823], [-9.403, 10.271, 11.833], [0.576, 4.892, 11.822], [-4.417, 4.893, 11.824], [-4.957, 8.5, 11.881], [-4.947, 13.878, 11.884], [0.04, 3.13, 11.881], [0.03, 8.505, 11.876], [-2.448, 10.306, 11.874], [-7.433, 10.312, 11.883], [2.546, 4.93, 11.882], [-2.446, 4.925, 11.869], [-1.823, 8.444, 11.967], [-6.811, 8.44, 11.97], [-6.799, 13.809, 11.978], [-1.813, 3.06, 11.959], [-4.328, 7.681, 13.421], [-4.323, 13.068, 13.439], [0.678, 2.321, 13.424], [0.666, 7.677, 13.409], [-4.949, 5.815, 13.468], [-4.943, 11.176, 13.442], [0.048, 0.452, 13.489], [0.049, 5.808, 13.457], [-2.479, 7.6, 13.462], [-2.47, 12.99, 13.48], [-7.445, 12.998, 13.494], [2.516, 7.605, 13.46], [-1.92, 5.847, 13.542], [-1.936, 11.224, 13.564], [-6.914, 11.231, 13.585], [3.063, 5.847, 13.577], [-1.946, 8.505, 15.0], [-6.901, 8.553, 14.991], [-6.892, 13.915, 15.022], [-1.908, 3.174, 14.963], [-2.456, 10.266, 15.054], [-7.464, 10.299, 15.084], [2.528, 4.925, 15.09], [-2.474, 4.918, 15.038], [-4.95, 8.45, 15.177], [-4.914, 13.936, 15.163], [0.036, 3.147, 15.106], [0.032, 8.501, 15.091], [-4.316, 10.321, 15.174], [-9.303, 10.389, 15.263], [0.674, 4.991, 15.2], [-4.322, 4.962, 15.153], [-1.837, 5.777, 16.555], [-1.82, 11.07, 16.583], [-6.788, 11.19, 16.572], [3.151, 5.794, 16.598], [-2.617, 7.535, 16.515], [-2.394, 12.898, 16.493], [-7.564, 12.966, 16.54], [2.462, 7.559, 16.425], [-4.949, 5.756, 16.704], [-4.993, 11.404, 16.462], [-0.008, 0.578, 16.71], [-0.026, 5.984, 16.577], [-4.458, 7.502, 16.837], [-4.259, 12.976, 16.78], [0.559, 2.29, 16.752], [0.631, 7.635, 16.732], [0.764, 9.16, 18.759], [-1.662, 6.674, 19.558], [-4.994, 7.526, 19.25], [-2.523, 10.151, 19.051], [-6.161, 10.513, 19.37], [-9.531, 10.911, 19.535], [-3.776, 13.181, 19.244], [-7.039, 13.683, 19.635], [-0.313, 3.439, 18.708], [1.909, 6.075, 19.198], [2.724, 8.188, 21.791], [0.201, 5.409, 22.205], [-3.342, 5.939, 22.235], [-0.672, 8.699, 22.081], [-4.169, 9.179, 22.175], [-7.721, 9.685, 22.192], [-1.771, 11.854, 22.108], [-5.267, 12.362, 22.24], [-8.884, 12.911, 22.164], [-6.302, 15.644, 22.229], [0.952, 9.369, 24.921], [-1.541, 6.682, 24.921], [-5.031, 7.219, 24.921], [-2.538, 9.906, 24.921], [-6.029, 10.443, 24.921], [-9.519, 10.981, 24.921], [-3.535, 13.13, 24.921], [-7.026, 13.667, 24.921], [-0.544, 3.458, 24.921], [1.95, 6.145, 24.921], [2.448, 8.115, 27.679], [-0.045, 5.428, 27.679], [-3.535, 5.966, 27.679], [-1.042, 8.652, 27.679], [-4.533, 9.19, 27.679], [-8.023, 9.727, 27.679], [-2.039, 11.876, 27.679], [-5.53, 12.413, 27.679], [-9.02, 12.951, 27.679], [-6.527, 15.637, 27.679]]}, "structure_relaxed_by_DFT": {"cell_angstrom": [[4.986, 5.373, 0.0], [-9.973, 10.746, 0.0], [0.0, 0.0, 33.179]], "elements": ["O", "O", "O", "O", "Ga", "Ga", "Ga", "Ga", "Li", "Li", "Li", "Li", "O", "O", "O", "O", "O", "O", "O", "O", "Li", "Li", "Li", "Li", "Ga", "Ga", "Ga", "Ga", "O", "O", "O", "O", "O", "O", "O", "O", "Ga", "Ga", "Ga", "Ga", "Li", "Li", "Li", "Li", "O", "O", "O", "O", "O", "O", "O", "O", "Li", "Li", "Li", "Li", "Ga", "Ga", "Ga", "Ga", "O", "O", "O", "O", "O", "O", "O", "O", "Ga", "Ga", "Ga", "Ga", "Li", "Li", "Li", "Li", "O", "O", "O", "O", "O", "O", "O", "O", "Li", "Li", "Li", "Li", "Ga", "Ga", "Ga", "Ga", "O", "O", "O", "O", "O", "O", "O", "O", "Ga", "Ga", "Ga", "Ga", "Li", "Li", "Li", "Li", "O", "O", "O", "O", "O", "O", "O", "O", "Li", "Li", "Li", "Li", "Ga", "Ga", "Ga", "Ga", "O", "O", "O", "O", "Tl", "Tl", "Tl", "Tl", "Tl", "Tl", "Tl", "Tl", "Tl", "Tl", "Tl", "Tl", "Tl", "Tl", "Tl", "Tl", "Tl", "Tl", "Tl", "Tl", "Tl", "Tl", "Tl", "Tl", "Tl", "Tl", "Tl", "Tl", "Tl", "Tl", "Tl", "Tl", "Tl", "Tl", "Tl", "Tl", "Tl", "Tl", "Tl", "Tl"], "positions_angstrom": [[-4.338, 10.361, 5.5], [-9.324, 10.361, 5.5], [0.648, 4.988, 5.5], [-4.338, 4.988, 5.5], [-5.042, 8.826, 5.855], [-5.042, 14.199, 5.855], [-0.056, 3.453, 5.855], [-0.056, 8.826, 5.855], [-2.515, 10.302, 5.558], [-7.501, 10.302, 5.558], [2.472, 4.929, 5.558], [-2.515, 4.929, 5.558], [-1.803, 8.482, 5.654], [-6.789, 8.482, 5.654], [-6.789, 13.856, 5.654], [-1.803, 3.11, 5.654], [-4.309, 7.698, 7.083], [-4.309, 13.071, 7.083], [0.677, 2.325, 7.083], [0.677, 7.698, 7.083], [-4.926, 5.898, 7.061], [-4.926, 11.271, 7.061], [0.06, 0.525, 7.061], [0.06, 5.898, 7.061], [-2.461, 7.609, 7.132], [-2.461, 12.982, 7.132], [-7.447, 12.982, 7.132], [2.525, 7.609, 7.132], [-1.905, 5.863, 7.204], [-1.905, 11.236, 7.204], [-6.891, 11.236, 7.204], [3.082, 5.863, 7.204], [-1.908, 8.547, 8.642], [-6.894, 8.547, 8.642], [-6.894, 13.92, 8.642], [-1.908, 3.174, 8.642], [-2.466, 10.304, 8.702], [-7.452, 10.304, 8.702], [2.52, 4.931, 8.702], [-2.466, 4.931, 8.702], [-4.935, 8.505, 8.771], [-4.935, 13.878, 8.771], [0.051, 3.132, 8.771], [0.051, 8.505, 8.771], [-4.318, 10.375, 8.779], [-9.304, 10.375, 8.779], [0.669, 5.002, 8.779], [-4.318, 5.002, 8.779], [-1.822, 5.753, 10.229], [-1.822, 11.126, 10.229], [-6.808, 11.126, 10.229], [3.165, 5.753, 10.229], [-2.443, 7.621, 10.294], [-2.443, 12.994, 10.294], [-7.429, 12.994, 10.294], [2.543, 7.621, 10.294], [-4.957, 5.82, 10.305], [-4.957, 11.193, 10.305], [0.029, 0.447, 10.305], [0.029, 5.82, 10.305], [-4.407, 7.576, 10.372], [-4.407, 12.949, 10.372], [0.58, 2.203, 10.372], [0.58, 7.576, 10.372], [-4.41, 10.26, 11.809], [-9.394, 10.261, 11.812], [0.588, 4.886, 11.804], [-4.407, 4.887, 11.805], [-4.96, 8.502, 11.884], [-4.952, 13.876, 11.888], [0.038, 3.13, 11.883], [0.028, 8.504, 11.88], [-2.447, 10.302, 11.881], [-7.429, 10.306, 11.89], [2.551, 4.924, 11.888], [-2.442, 4.919, 11.874], [-1.822, 8.438, 11.941], [-6.811, 8.431, 11.944], [-6.802, 13.802, 11.951], [-1.813, 3.055, 11.933], [-4.317, 7.667, 13.396], [-4.315, 13.052, 13.413], [0.685, 2.306, 13.4], [0.678, 7.664, 13.386], [-4.94, 5.8, 13.473], [-4.935, 11.167, 13.484], [0.062, 0.429, 13.498], [0.062, 5.802, 13.473], [-2.468, 7.585, 13.444], [-2.465, 12.978, 13.464], [-7.438, 12.979, 13.476], [2.528, 7.592, 13.444], [-1.902, 5.837, 13.506], [-1.928, 11.215, 13.536], [-6.904, 11.217, 13.547], [3.076, 5.837, 13.543], [-1.917, 8.503, 14.954], [-6.866, 8.543, 14.948], [-6.871, 13.914, 14.975], [-1.878, 3.165, 14.926], [-2.455, 10.257, 15.032], [-7.43, 10.289, 15.068], [2.532, 4.915, 15.064], [-2.441, 4.912, 15.019], [-4.923, 8.448, 15.152], [-4.901, 13.879, 15.164], [0.068, 3.141, 15.083], [0.049, 8.474, 15.08], [-4.302, 10.312, 15.177], [-9.276, 10.358, 15.21], [0.686, 4.992, 15.174], [-4.29, 4.943, 15.104], [-1.807, 5.777, 16.514], [-1.775, 11.06, 16.537], [-6.755, 11.184, 16.529], [3.19, 5.792, 16.544], [-2.558, 7.531, 16.477], [-2.362, 12.877, 16.442], [-7.498, 12.949, 16.499], [2.497, 7.552, 16.396], [-4.898, 5.737, 16.669], [-4.919, 11.286, 16.618], [0.04, 0.547, 16.67], [0.026, 5.898, 16.659], [-4.409, 7.486, 16.75], [-4.22, 12.933, 16.709], [0.617, 2.26, 16.679], [0.649, 7.602, 16.68], [0.741, 9.071, 18.62], [-1.686, 6.629, 19.437], [-4.978, 7.462, 19.177], [-2.573, 10.124, 18.918], [-6.209, 10.436, 19.199], [-9.558, 10.98, 19.438], [-3.732, 13.221, 19.117], [-7.0, 13.646, 19.507], [-0.272, 3.422, 18.626], [1.939, 6.012, 19.096], [2.636, 8.288, 21.541], [0.125, 5.489, 22.005], [-3.466, 6.001, 22.018], [-0.806, 8.775, 21.878], [-4.272, 9.266, 21.961], [-7.802, 9.773, 21.991], [-1.923, 11.92, 21.878], [-5.344, 12.435, 22.013], [-8.956, 13.069, 21.947], [-6.382, 15.755, 22.016], [0.996, 9.394, 24.575], [-1.497, 6.708, 24.575], [-4.988, 7.245, 24.575], [-2.495, 9.932, 24.575], [-5.985, 10.469, 24.575], [-9.476, 11.006, 24.575], [-3.492, 13.156, 24.575], [-6.982, 13.693, 24.575], [-0.5, 3.484, 24.575], [1.993, 6.17, 24.575], [2.492, 8.141, 27.333], [-0.002, 5.454, 27.333], [-3.492, 5.991, 27.333], [-0.999, 8.678, 27.333], [-4.489, 9.215, 27.333], [-7.98, 9.752, 27.333], [-1.996, 11.902, 27.333], [-5.486, 12.439, 27.333], [-8.977, 12.976, 27.333], [-6.484, 15.663, 27.333]]}, "run_times": ["search of a film's placings with PET-MAD (168 atoms): 94 s on 16 vCPUs (AMD EPYC).", "r²SCAN+rVV10 relaxation of a slab, 5 runs (40 to 168 atoms): 77 to 651 s each on 16 vCPUs (AMD EPYC).", "r²SCAN+rVV10 levels of a slab (168 atoms): 219 s on 16 vCPUs (AMD EPYC)."]}